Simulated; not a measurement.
{"formula": "BiSn3Se6", "space_group": "P2_1/m", "property": "surface energy and work function", "of": {"face": "(0 0 1)", "termination": "Se, with Bi at 0.75 Å beneath it as cut"}, "method": {"name": "r²SCAN+rVV10 on a slab", "program": "dft", "known_error": "In our r²SCAN tests, work functions were 0.2 eV too low on average and up to 0.7 (37 faces of 16 crystals), and five elements' mean surface energies within 21% of measurement; compounds' are untested."}, "notes": ["The surface stress is rough: in our test on one face of a metal, it went from 0.8 to 1.9 N/m with the mesh and the thickness.", "Layers, chains or molecules can stay where the learned potential left them, with forces under the limit, so the outer atoms' moves are unsure.", "The cut isn't flat, but goes round some atoms.", "The cut breaks 4.9 Bi–Se (2.97 Å) bonds per nm², for the two new faces together.", "The slab is bare and stoichiometric. A learned potential (PET-OMat) chose its cut and starting positions, from which r²SCAN+rVV10 relaxed it, with its middle held. A reconstruction may have been missed, and no other thickness was tried.", "The values leave out spin–orbit coupling."], "values": {"surface_energy_J_per_m2": 0.36, "work_function_eV": 4.5, "tensile_surface_stress_averaged_over_directions_N_per_m": 0.1, "outer_atoms_move_out_from_slab_middle_A": {"Se": -0.24}}, "structure": {"cell": {"a": 10.384, "b": 3.969, "c": 13.64, "beta": 100.86}, "sites": [["Bi", "2e", 0.1706, 0.25, 0.4569], ["Sn", "2e", 0.3543, 0.25, 0.9277], ["Sn", "2e", 0.5832, 0.25, 0.6834], ["Sn", "2e", 0.9368, 0.25, 0.2083], ["Se", "2e", 0.0423, 0.25, 0.6337], ["Se", "2e", 0.0961, 0.25, 0.9338], ["Se", "2e", 0.2319, 0.25, 0.2569], ["Se", "2e", 0.6145, 0.25, 0.9292], ["Se", "2e", 0.6379, 0.25, 0.4868], ["Se", "2e", 0.6747, 0.25, 0.2128]], "relaxed_in": "r²SCAN+rVV10", "starting_structure": "a calculated one from the Alexandria database", "slab": {"atoms": 20, "thickness_A": 13.4, "surface_cell": {"a": 3.97, "b": 10.38, "gamma": 90.0}}}, "ground_state": {"method": "r²SCAN+rVV10", "program": "dft", "energy_above_hull_meV_per_atom": 42, "magnetic_order": "none"}, "notes_on_the_results": {"notes": ["Another cut of this face gives 0.27 J/m², as the mean of its two sides."]}, "run_times": {"this_property": ["The learned potential PET-OMat, first guess at the structure, which DFT may not use (20 atoms): 15 s on 4 vCPUs (AMD EPYC).", "The learned potential PET-OMat, screening and relaxations of candidate slabs, 4 runs: from 66 s (at most 112 atoms, 1 face) to 5.1 min (at most 112 atoms, 13 faces) on 16 vCPUs (AMD EPYC), summing to 12 min.", "r²SCAN+rVV10 relaxation in a fixed cell, 5 runs (cell with vacuum): from 84 s (20 atoms, 40 k-points, 8 steps) to 3.7 min (40 atoms, 30 k-points, 11 steps) on 16 vCPUs, summing to 9.6 min.", "r²SCAN+rVV10 single point, 8 runs: from 34 s (20 atoms, 448 k-points) to 4.0 min (40 atoms, 56 k-points, cell with vacuum) on 16 vCPUs, summing to 12 min.", "Together these used 8.9 vCPU-hours.", "These runs were for 5 cuts of its faces together."]}}